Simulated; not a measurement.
{"formula": "FeTe", "space_group": "Aem2", "property": "relaxed structure and ground state", "method": {"name": "r²SCAN0", "program": "dft", "in_general": "The crystal is relaxed with density functional theory in a plane-wave PAW code, using r²SCAN0, a hybrid of r²SCAN with a quarter of exact exchange, with spin. DFT starts from a learned potential's guess (PET-MAD or PET-OMat) where that lies near the starting structure, and from the starting structure too where the guess goes far. A few collinear magnetic orders are tried wherever a moment survives, and the relaxation keeps the starting symmetry unless such an order lowers it. All this is at 0 K, for perfectly ordered crystals, without zero-point energy, spin–orbit coupling, a Hubbard U or long-range dispersion forces. Here r²SCAN relaxes each crystal first and searches its magnetic orders. r²SCAN0 then relaxes it again on a coarser k-mesh, and its energy is corrected to the usual mesh by the change that r²SCAN shows between the two. In HSE06, where we tested it, that leaves an error of about 2 meV per atom in an insulator, and up to 20 in a metal. Where both functionals give a crystal no moments and a gap of over 0.15 eV, and r²SCAN shows that the coarser mesh displaces its structure, that is corrected in the same way.", "caveats": ["Spin–orbit coupling, which is left out, may narrow this gap. In our tests on 257 tellurides, pooled over methods from PBE and r²SCAN to hybrids and G₀W₀, it took 0.2 eV off the gap in the median, and up to 0.6.", "Real crystals have extra Fe between the layers, as in Fe₁.₀₅Te. It is left out here."]}, "caution": "Some of these results are doubtful; see the notes after them.", "values": {"volume_Å3_per_atom": 29.81, "density_g_per_cm3": 5.11, "formation_energy_eV_per_atom": -0.465, "band_gap_eV": 3.19, "least_direct_gap_eV": 3.53, "magnetic_order": "antiferromagnetic", "net_spin_moment_μB_per_formula_unit": 0.0, "largest_atomic_spin_moment_μB": 3.54}, "structure": {"cell": {"a": 6.458, "b": 6.26, "c": 5.898}, "sites": [["Fe", "4a", 0, 0, 0], ["Te", "4c", 0.2536, 0.25, 0.2403]], "relaxed_in": "r²SCAN0", "starting_structure": "a calculated one from the Materials Project", "before_relaxation": {"space_group": "P4/nmm", "origin_choice": 2, "cell": {"a": 3.656, "c": 6.515}, "sites": [["Fe", "2a", 0.75, 0.25, 0], ["Te", "2c", 0.25, 0.25, 0.2797]]}}, "notes_on_the_results": {"notes": ["Relaxed FeTe: space group Aem2, 4 atoms in the primitive cell, 29.81 Å³ per atom, 5.11 g/cm³", "The crystal began in space group P4/nmm with 4 atoms in the primitive cell, and lost some of that symmetry.", "Neighbours: Fe has 4 Te (2 at 2.67 and 2 at 2.73 Å) and 4 Fe (2 at 2.95 and 2 at 3.13 Å) [FeTe₄ tetrahedron, angles 105 to 116°]. Te has 4 Fe (2 at 2.67 and 2 at 2.73 Å).", "The strongest bonds, judged by their lengths, form layers, and the shortest contact between those is Te–Te at 4.34 Å.", "Formation energy: −0.465 eV per atom, from ferromagnetic bcc Fe (space group Im-3m) and trigonal Te (space group P3_121).", "Magnetism: antiferromagnetic, with no net moment. Spins are parallel out to 2.95 Å, and opposed in all of the Fe–Fe pairs at 3.13 Å and in all at 4.30 Å. The spins form alternating (120) layers, 2.8 Å apart. The moments within atomic spheres, whose radii are about 0.4 of each atom's shortest bond and so grow with it, are Fe ±3.54 μB. r²SCAN searched the magnetic orders from 22 collinear starts, and its best with opposed spins was then relaxed in r²SCAN0, as were parallel spins. In r²SCAN0 it lies 157 meV per Fe below them, give or take 8 on these k-meshes. So that difference isn't given as the energy between orders. In r²SCAN itself, the best order with opposed spins lies 181 meV per Fe below parallel spins. The parallel state has little or no gap there.", "The d or f electrons can settle in several states. Started from orbitals that a U had ordered, they end 22 meV per atom lower than from the usual start, before r²SCAN0 moves any atom, and that state is given. The U itself isn't in the result.", "r²SCAN had relaxed the crystal to 26.70 Å³ per atom.", "In our tests HSE06 gave gaps of over 1 eV to several magnetic chalcogenides of V to Ni that may really be metals. So this one's gap may be false too, and its energy and structure are less sure than usual.", "Band gap (r²SCAN0): 3.19 eV, indirect. The least direct gap is 3.53 eV. That is in the zone of the magnetic cell, which is twice as large as the crystal's primitive cell and folds its bands. Spin–orbit coupling, which is left out, may narrow this gap. In our tests on 257 tellurides, pooled over methods from PBE and r²SCAN to hybrids and G₀W₀, it took 0.2 eV off the gap in the median, and up to 0.6. On this structure r²SCAN's gap is 0.66 eV, and direct."], "on_the_method": {"caveats": ["In our tests HSE06 gave gaps of over 1 eV to several magnetic chalcogenides of V to Ni that may really be metals. So this one's gap may be false too, and its energy and structure are less sure than usual.", "Its layers, chains or molecules are all but unbound in this functional, so its volume probably depends on where the relaxation stopped."]}}, "run_times": {"this_calculation": ["r²SCAN single point, 29 runs: from 7 s (4 atoms, 75 k-points, spin-polarised) to 22 s (8 atoms, 200 k-points, spin-polarised) on 4 vCPUs, summing to 6.3 min.", "r²SCAN single point, 3 runs (spin-polarised): from 12 s (8 atoms, 250 k-points, light settings) to 22 s (4 atoms, 1,694 k-points) on 16 vCPUs, summing to 54 s.", "r²SCAN relaxation, 3 runs (4 atoms): from 12 s (392 k-points, 6 steps) to 26 s (432 k-points, spin-polarised, 9 steps) on 4 vCPUs (Intel Xeon), summing to 51 s.", "r²SCAN relaxation, 14 runs (spin-polarised): from 6 s (8 atoms, 200 k-points, 2 steps) to 78 s (16 atoms, 108 k-points, 11 steps) on 16 vCPUs, summing to 5.6 min.", "r²SCAN single point, 3 runs (spin-polarised, light settings): from 17 s (4 atoms, 288 k-points) to 46 s (8 atoms, 200 k-points) on 4 vCPUs (Intel Xeon), summing to 81 s.", "r²SCAN0 single point, 2 runs (8 atoms, spin-polarised): 26 s (64 k-points) and 32 s (32 k-points) on 16 vCPUs (AMD EPYC).", "PBEsol+U single point, 7 runs (spin-polarised): from 3 s to 11 s (both of those: 8 atoms, 16 k-points) on 4 vCPUs (AMD EPYC), summing to 51 s.", "PBEsol+U search for the lowest filling of the orbitals, 2 runs (spin-polarised, light settings): 25 s (4 atoms, 32 k-points) and 31 s (8 atoms, 16 k-points) on 4 vCPUs (AMD EPYC).", "r²SCAN0 single point, 3 runs (spin-polarised): from 67 s (4 atoms, 128 k-points) to 3.7 min (8 atoms, 64 k-points) on 16 vCPUs (AMD EPYC), summing to 6.4 min.", "PBEsol+U single point (4 atoms, 32 k-points, spin-polarised): 3 s on 4 vCPUs (AMD EPYC).", "r²SCAN0 relaxation, 4 runs (spin-polarised): from 2.2 min (4 atoms, 75 k-points, 2 steps) to 58 min (8 atoms, 64 k-points, 11 steps) on 16 vCPUs (AMD EPYC), summing to 97 min.", "r²SCAN single point with band energies, 2 runs (8 atoms, 200 k-points, spin-polarised): 12 s (bands at 16 k-points) and 25 s (bands at 115 k-points) on 16 vCPUs (AMD EPYC).", "r²SCAN0 single point with band energies (8 atoms, 32 k-points, bands at 4 k-points, spin-polarised): 90 s on 16 vCPUs (AMD EPYC).", "Together these used 31 vCPU-hours."]}}